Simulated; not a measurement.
{"formula": "AlV3O9", "space_group": "C2/c", "property": "Seebeck coefficient against doping and temperature", "of": {"carriers": "electrons"}, "method": {"name": "Boltzmann equation at a constant relaxation time, on HSE06's bands with spin–orbit coupling, as our own script fitted them to its levels and r²SCAN's", "program": "The DFT code and BoltzTraP2 26.3.1", "known_error": "In our only tests with gaps over 1 eV in r²SCAN, on three oxides and TiCoSb, whose gaps reach 2.2 eV, it fell short of all 14 measured coefficients, typically by a third."}, "notes": ["BoltzTraP2 interpolated the bands from 141 k-points that symmetry leaves distinct, and misses further points near the edges by about 2 meV.", "Each mass is that of one parabolic band with as many electrons and the same conductivity or Seebeck coefficient.", "The values without an axis are for grains of all orientations side by side. In so low a symmetry the axes are the conductivity's principal ones, which are found anew at each doping and temperature.", "While one sign of carrier conducts, the coefficient depends on how the relaxation time changes with energy, and not on its length. The second set of values has scattering in proportion to the density of states, which in doped crystals missed measurements by more, nearly always falling short, and sometimes had the wrong sign.", "The highest power factor is sought among the dopings of 10¹⁷ to 10²¹ per cm³ that give the coefficient the carriers' own sign, and leave the Fermi level within 0.5 eV of the gap.", "Doping only moves the Fermi level in the static crystal's bands, which is crude at 10²¹ per cm³. Phonon drag and polarons are left out, and whether the crystal can be so doped or so heated isn't calculated.", "The remaining notes are on the crystal's structure and ground state.", "In our tests on thirteen oxides of pentavalent V, the gap in r²SCAN was from 13% narrower than the measured one to 30% wider, and more often wider."], "caution": "Some of these results are doubtful; see the notes after them.", "structure": {"cell": {"a": 13.834, "b": 6.854, "c": 9.838, "beta": 125.85}, "sites": [["Al", "4c", 0.25, 0.25, 0], ["V", "4e", 0, 0.4858, 0.25], ["V", "8f", 0.1248, 0.1031, 0.1823], ["O", "4a", 0, 0, 0], ["O", "8f", 0.0734, 0.3337, 0.1939], ["O", "8f", 0.1033, 0.3762, 0.9076], ["O", "8f", 0.1693, 0.0355, 0.8476], ["O", "8f", 0.2333, 0.1294, 0.1586]], "relaxed_in": "r²SCAN", "starting_structure": "a calculated one from the Alexandria database"}, "values": {"net_doping_per_cm3": [1e+18, 1e+19, 1e+20, 1e+21], "seebeck_coefficient_microvolt_per_K": {"300 K": [-683, -485, -289, -108], "600 K": [-751, -552, -354, -159], "900 K": [-783, -585, -386, -188]}, "seebeck_coefficient_with_scattering_by_density_of_states_microvolt_per_K": {"300 K": [-622, -424, -230, -60], "600 K": [-710, -512, -315, -128], "900 K": [-759, -561, -363, -171]}, "seebeck_coefficient_by_axis_microvolt_per_K": {"best conducting": {"300 K": [-691, -493, -298, -120], "600 K": [-761, -562, -364, -168], "900 K": [-788, -590, -391, -192]}, "second": {"300 K": [-680, -481, -284, -92], "600 K": [-733, -535, -336, -136], "900 K": [-766, -567, -369, -170]}, "third": {"300 K": [-665, -467, -271, -90], "600 K": [-739, -540, -343, -150], "900 K": [-785, -587, -389, -195]}}, "conductivity_over_relaxation_time_1e18_per_ohm_m_s": {"300 K": [0.0054, 0.054, 0.53, 4.3], "600 K": [0.0036, 0.036, 0.35, 3.0], "900 K": [0.0026, 0.026, 0.26, 2.3]}, "conductivity_over_relaxation_time_by_axis_1e18_per_ohm_m_s": {"best conducting": {"300 K": [0.0089, 0.089, 0.88, 7.6], "600 K": [0.0064, 0.064, 0.63, 5.7], "900 K": [0.0049, 0.049, 0.49, 4.4]}, "second": {"300 K": [0.0038, 0.038, 0.37, 2.9], "600 K": [0.0023, 0.023, 0.22, 1.8], "900 K": [0.0015, 0.015, 0.15, 1.3]}, "third": {"300 K": [0.0036, 0.035, 0.34, 2.5], "600 K": [0.0021, 0.021, 0.2, 1.7], "900 K": [0.0015, 0.015, 0.15, 1.3]}}, "fermi_level_above_the_conduction_band_bottom_eV": {"300 K": [-0.15, -0.08, -0.02, 0.06], "600 K": [-0.35, -0.23, -0.11, 0.02], "900 K": [-0.58, -0.4, -0.22, -0.02]}, "conductivity_mass_in_electron_masses": {"300 K": [5.2, 5.2, 5.3, 6.5], "600 K": [7.8, 7.8, 8.0, 9.3], "900 K": [11, 11, 11, 12]}, "seebeck_mass_in_electron_masses": {"300 K": [4.3, 4.3, 4.3, 4.0], "600 K": [3.7, 3.7, 3.6, 3.3], "900 K": [3.1, 3.1, 3.1, 2.9]}, "highest_power_factor_over_relaxation_time_1e10_W_per_m_K2_s": {"300 K": 6.2, "600 K": 7.9, "900 K": 8.3}, "doping_at_that_power_factor_per_cm3": {"300 K": 4e+20, "600 K": 7e+20, "900 K": 9e+20}, "seebeck_coefficient_at_that_power_factor_microvolt_per_K": {"300 K": -171, "600 K": -191, "900 K": -195}, "gap_of_these_bands_eV": 3.9}, "ground_state": {"method": "r²SCAN", "program": "dft", "energy_above_hull_meV_per_atom": 7, "magnetic_order": "none"}, "notes_on_the_results": {"notes": ["The electrons are so heavy that they may hop rather than move in bands, which the calculation assumes.", "The bands are r²SCAN's, corrected by a fit to HSE06's own levels at 36 k-points. Near the edges the fit misses a point that is left out of it by about 4 meV, on average.", "The bands have a gap of 3.90 eV, against a gap of 2.74 eV in r²SCAN with spin–orbit coupling.", "Within 0.3 eV of their bottom, the conduction bands have minima at the zone-boundary point k = (1, 0, 0) (one valley). Here k is in the reciprocal axes of the conventional cell. Valleys with a barrier of under 15 meV between them count as one."]}, "run_times": {"this_property": ["r²SCAN+SOC single point with band energies, 6 runs (26 atoms, 30 k-points): from 14 s (bands at 6 k-points) to 63 s (bands at 62 k-points) on 16 vCPUs (AMD EPYC), summing to 3.5 min.", "Gaussian-process model of a hybrid's correction to the bands, 3 runs: 1 to 2 s each on 4 vCPUs (AMD EPYC), summing to 5 s.", "HSE06+SOC single point with band energies, 4 runs (26 atoms, 12 k-points, light settings): from 75 s (bands at 6 k-points) to 83 s (bands at 9 k-points) on 32 vCPUs (AMD EPYC), summing to 5.3 min.", "BoltzTraP2, band interpolation and Boltzmann transport (26 atoms, 22 bands, 141 irreducible k-points): 5 s on 4 vCPUs (AMD EPYC).", "BoltzTraP2, band interpolation and search for valleys (26 atoms, 22 bands, 141 irreducible k-points): 3 s on 4 vCPUs (AMD EPYC).", "Together these used 3.8 vCPU-hours."]}}